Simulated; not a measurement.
{"formula": "CoPO4", "space_group": "Pnma", "property": "effective masses", "method": {"name": "r²SCAN+U without spin–orbit coupling or phonons, as the bare bands' conductivity masses, averaged over each edge's carriers at 300 K", "program": "The DFT code and BoltzTraP2 26.3.1"}, "notes": ["A carrier's mass is the harmonic mean over directions.", "The distance to the next band is the least at one k-point, among the states within 0.1 eV of the edge.", "The moments are held in their order, which a real crystal may have lost at 300 K. Another order, even of nearly the same energy, can halve or double a heavy mass.", "These masses can depend strongly on the U, and with the same U two codes differed by a quarter in one of our tests. Real carriers in such a crystal may hop as small polarons, which are left out.", "Coordinates of k are in the reciprocal axes of the conventional cell.", "The remaining notes are on the crystal's structure and ground state.", "In our tests on oxides, the gap in r²SCAN with a U missed measured ones by 0.5 eV on average, and was about as often too wide as too narrow.", "r²SCAN+U can choose the wrong magnetic order, or give one to a crystal that really has none."], "caution": "Some of these results are doubtful; see the notes after them.", "values": {"electron_mass_mₑ": 15, "electron_masses_by_direction_mₑ": {"along c": 8.6, "along b": 18, "along a": 35}, "electron_density_of_states_mass_mₑ": 11, "effective_density_of_conduction_states_at_300_K_per_cm3": 9.3e+20, "conduction_bottom_at": "zone-boundary point k = (0, 0, 0.5)", "distance_to_the_next_conduction_band_of_its_spin_eV": 0.0, "hole_mass_mₑ": 6.0, "hole_masses_by_direction_mₑ": {"along b": 3.0, "along a": 10, "along c": 14}, "hole_density_of_states_mass_mₑ": 9.3, "effective_density_of_valence_states_at_300_K_per_cm3": 7.1e+20, "valence_top_at": "zone-boundary point k = (0.5, 0, 0.5)", "distance_to_the_next_valence_band_of_its_spin_eV": 0.0}, "structure": {"cell": {"a": 9.592, "b": 5.819, "c": 4.8}, "sites": [["Co", "4c", 0.2312, 0.25, 0.0508], ["P", "4c", 0.4079, 0.25, 0.6133], ["O", "4c", 0.066, 0.25, 0.8465], ["O", "4c", 0.3781, 0.25, 0.301], ["O", "8d", 0.161, 0.5434, 0.2651]], "relaxed_in": "r²SCAN+U (U = 2.3 eV on Co)", "starting_structure": "a calculated one from the Materials Project"}, "ground_state": {"method": "r²SCAN+U", "program": "dft", "energy_above_hull_meV_per_atom": 53, "magnetic_order": "antiferromagnetic", "kind_of_order_is_decided_in_this_method": false}, "notes_on_the_results": {"notes": ["The gap of these bands, 1.62 eV, is well under HSE06's, 2.91, but HSE06 can overstate the gaps of such compounds, so either may be the nearer.", "The remaining notes are on the crystal's structure and ground state.", "Another structure of this formula, one from the Materials Project in space group Cmcm, lies 38 meV per atom below the crystal."], "on_the_method": {"known_error": "We have no test on magnets or on bands as narrow as its electrons' and holes', whose masses depend strongly on the functional and the U, and whose real carriers often hop as small polarons."}}, "run_times": {"this_property": ["r²SCAN+U single point with band energies, 5 runs (24 atoms, 144 k-points, spin-polarised): from 31 s (bands at 57 k-points) to 76 s (bands at 320 k-points) on 16 vCPUs (AMD EPYC), summing to 4.5 min.", "BoltzTraP2, band interpolation and Boltzmann transport (24 atoms, 20 bands, 558 irreducible k-points): 10 s on 4 vCPUs (AMD EPYC).", "Together these used 73 vCPU-minutes."]}}